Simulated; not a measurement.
{"formula": "DySb", "space_group": "Fm-3m", "property": "Bader charges", "method": {"name": "r²SCAN+rVV10, with Bader's analysis of the density", "program": "our DFT code", "known_error": "In our tests on ten compounds of lanthanides with 4f in the core, our DFT code's charge on the lanthanide was 0.03 to 0.08 e higher than VASP's, and no other element's differed by more."}, "notes": ["A Bader charge is not an oxidation state: in a salt it's usually smaller, and in an alloy it also counts how the atoms share the space.", "Our own script averages the atoms' charges, and gives any maximum of the density on a bond between two like atoms of a non-metal or metalloid to those atoms.", "Electrons between the atoms, as in an electride, count as an atom's unless the density has a maximum there.", "The values leave out spin–orbit coupling.", "The remaining notes are on the crystal's structure and ground state.", "Dy is calculated as trivalent, with its 4f electrons held in the core, so their moment and levels are left out. Its PAW file is pslibrary's, regenerated with an added f projector that was set by agreement with VASP.", "The ground state's values with spin–orbit coupling are our DFT code's without it, plus the changes that VASP finds in r²SCAN, since our DFT code can't add it with our PAW files that hold 4f electrons in the core."], "structure": {"cell": {"a": 6.157}, "sites": [["Dy", "4a", 0, 0, 0], ["Sb", "4b", 0.5, 0.5, 0.5]], "relaxed_in": "r²SCAN+rVV10", "starting_structure": "a measured one from the Crystallography Open Database"}, "values": {"mean_charges_e": {"Dy": 1.63, "Sb": -1.63}, "mean_basin_volumes_Å3": {"Dy": 18.1, "Sb": 40.2}}, "ground_state": {"method": "r²SCAN+rVV10", "program": "our DFT code", "energy_above_hull_meV_per_atom": 0, "magnetic_order_without_4f_moments": "none"}, "run_times": {"this_property": ["Our DFT code, r²SCAN+rVV10 single point with Bader charges (2 atoms, 15×15×15 k-mesh): 7 s on 4 vCPUs (AMD EPYC)."]}}